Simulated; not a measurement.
{"formula": "CaGeO3", "space_group": "C2/c", "property": "refractive index and optical absorption", "method": {"name": "r²SCAN by independent particles, moved to HSE06's gap, without excitons, local fields, phonons or spin–orbit coupling", "program": "dft", "known_error": "In our tests on 54 crystals with direct gaps over 1.2 eV, it missed the refractive index measured below the gap by 3% on average, while Abbe numbers were about a quarter too high, and absorption near the edge was often only half the measured."}, "notes": ["The remaining notes are on the crystal's structure and ground state.", "The gap in r²SCAN is typically 20 to 30% too narrow, by our tests."], "structure": {"cell": {"a": 10.373, "b": 9.636, "c": 5.481, "beta": 102.03}, "sites": [["Ca", "4e", 0, 0.0959, 0.25], ["Ca", "4e", 0, 0.6958, 0.25], ["Ge", "8f", 0.2107, 0.4065, 0.2691], ["O", "8f", 0.1194, 0.0997, 0.6559], ["O", "8f", 0.1278, 0.2629, 0.139], ["O", "8f", 0.1493, 0.457, 0.5432]], "relaxed_in": "r²SCAN", "starting_structure": "a calculated one from the Alexandria database"}, "values": {"refractive_index_at_long_wavelengths": 1.74, "electronic_permittivity": 3.03, "refractive_index_at_589_nm": 1.76, "refractive_index_at_589_nm_by_polarisation": {"at 39° from c": 1.75, "along b": 1.76, "at 51° from a": 1.78}, "birefringence_at_long_wavelengths": 0.037, "birefringence_at_589_nm": 0.037, "abbe_number": 49, "onset_of_direct_absorption_at_1_per_μm_eV": 5.19, "onset_above_band_gap_eV": 0.24, "onset_of_direct_absorption_at_10_per_μm_eV": 6.2, "direct_absorption_at_589_nm_per_μm": 0, "efficiency_of_an_ideal_solar_cell_0.5_μm_thick_by_direct_absorption_percent": 0.0}, "ground_state": {"method": "r²SCAN", "program": "dft", "energy_above_hull_meV_per_atom": 14, "magnetic_order": "none"}, "notes_on_the_results": {"notes": ["Every transition is moved up by 1.12 eV, which makes the least direct gap 5.07 eV, as in HSE06. The band gap in HSE06 is 4.95 eV, and without phonons nothing is absorbed between the two.", "The transition across r²SCAN's least direct gap, at Γ, is allowed: its Kane energy 2|p|²/m is 1.01 eV, as a mean over polarisations.", "Some polarisation reaches 1 per μm at 5.09 eV, and at 5.51 eV all of them do, a spread of 0.43 eV. The first polarisation lies at 35° from a and the last along b, 90° apart.", "Up to 12 eV, the mean ε₂, smoothed, has peaks of 3.3 at 9.8 eV and 3.9 at 11.3 eV.", "The onsets share the error of HSE06's gap. In our tests on crystals other than halides to which it gave 4 to 6 eV, HSE06 missed 14 measured band gaps by 0.4 eV on average, nearly always too narrow, and 28 edges of absorption by as much, either way.", "The remaining notes are on the crystal's structure and ground state.", "The crystal lies 14 meV per atom above another structure of this formula, one from the Materials Project in space group I4_1/a."]}, "run_times": {"this_property": ["HSE06 single point with band energies (20 atoms, 24 k-points, bands at 3 k-points): 22 s on 16 vCPUs (AMD EPYC).", "r²SCAN single point with independent-particle optics, 2 runs (20 atoms, 75 k-points): 24 s (1 k-point for the optics, 55 empty bands) and 6.6 min (79 empty bands) on 4 vCPUs (AMD EPYC).", "Together these used 34 vCPU-minutes."]}}